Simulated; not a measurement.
{"formula": "YRuPdSi2", "space_group": "I-4m2", "property": "electric field gradients and quadrupole couplings", "method": {"name": "r²SCAN", "program": "our DFT code", "known_error": "In our tests on 74 crystals, 83 quadrupole couplings of various elements lay typically 10% from the measured ones, and within 25% four times in five, though small ones can be far off."}, "notes": ["The gradients are for atoms at rest. Vzz is the tensor's principal value of largest size. A coupling is the size of eQVzz/h, for the isotope's tabulated quadrupole moment Q (Stone, IAEA, INDC(NDS)-0833, 2021).", "The gradient at Pd is what is left of large parts that cancel. In our repeats of gradients over 0.3 × 10²¹ V/m² that passed our other checks, our DFT code's and VASP's sizes differed by over a quarter at 3 of 36 sites of Pd and 12 of 55 of Pt."], "caution": "Some of these results are doubtful; see the notes after them.", "values": {"sites": {"Y": {"Vzz_1e21_V_per_m2": -2.98, "asymmetry": 0.0}, "Ru": {"Vzz_1e21_V_per_m2": -3.55, "asymmetry": 0.0, "isotope": "101Ru", "quadrupole_coupling_size_MHz": 39.5, "highest_NQR_line_MHz": 11.8}, "Pd": {"Vzz_1e21_V_per_m2": 1.31, "asymmetry": 0.0, "Vzz_axis": "along c", "isotope": "105Pd", "quadrupole_coupling_size_MHz": 20.8, "highest_NQR_line_MHz": 6.25}, "Si": {"Vzz_1e21_V_per_m2": -1.63, "asymmetry": 0.09}}}, "structure": {"cell": {"a": 4.058, "c": 10.036}, "sites": [["Y", "2a", 0, 0, 0], ["Ru", "2c", 0, 0.5, 0.25], ["Pd", "2d", 0, 0.5, 0.75], ["Si", "4e", 0, 0, 0.3789]], "relaxed_in": "r²SCAN", "starting_structure": "a calculated one from the Open Quantum Materials Database"}, "ground_state": {"method": "r²SCAN", "program": "our DFT code", "energy_above_hull_meV_per_atom": 13, "magnetic_order": "none"}, "notes_on_the_results": {"notes": ["By Löwdin's projections, Pd's d orbitals hold 9.19 electrons, and dxy + dx²−y² − (dxz + dyz)/2 − dz² is −0.07, with z along the axis of Vzz. These counts move charge from anions to cations, so they compare only between sites with like neighbours, and to about 0.03 electron. A positive imbalance makes Vzz more positive, but uneven p orbitals, which aren't counted, often outweigh it.", "At Y, Ru and Si, a coarser mesh of k-points may change the gradient by up to a quarter, or by 0.04 × 10²¹ V/m² where it is small."]}, "run_times": {"this_property": ["Our DFT code, r²SCAN single point with electric field gradients, 2 runs (5 atoms): 22 s (2,304 k-points) and 56 s (4,800 k-points) on 4 vCPUs (Intel Xeon).", "Our DFT code, r²SCAN single point (5 atoms, 1,125 k-points): 24 s on 4 vCPUs (Intel Xeon).", "Together these used 6.8 vCPU-minutes."]}}